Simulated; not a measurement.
{"property": "capture of carriers at a defect's level", "host": "anatase TiO₂", "formula": "TiO2", "space_group": "I4_1/amd", "defect": "a vacancy of Ti", "symbol": "v_Ti", "level": "(-1/-2)", "method": "Every value is calculated by DFT, and not measured, in our plane-wave PAW DFT code. Each is under its method's name: the screened hybrid HSE06; DD-r²SCAN, which is r²SCAN with a share of 1/ε∞ = 0.166 of unscreened exact exchange; the middle-range hybrid HISS; or plain r²SCAN, whose gap is too narrow. The cell has 162 sites, on r²SCAN's lattice, with one mean-value k-point and smooth cutoffs centred on 510 eV (HSE06 and HISS) and 540 eV (DD-r²SCAN and r²SCAN). Each charge's start came from a search of many sites, shapes and spins in r²SCAN and HSE06, on an earlier build. HSE06 relaxed those starts. To find two states that a downhill path joins, one charge's structure is then given the other charge and relaxed. Each method relaxed both states at those spins, and followed each along the line through the minima, with closed shells kept unpolarised. Lower electronic states were searched for at both minima's structures, and not at the other points. The points take a looser SCF tolerance than the default, which moved a test's energy by under 0.2 meV. Where the carrier leaves its orbital on the defect, the difference of the two curves is extended as a straight line. Levels have Kumagai and Oba's correction (Phys. Rev. B 89, 195205), and count from that method's own band edges. The ions beyond the cell are added, as a second vibration that a point charge displaces, to the relaxation energies, Huang–Rhys factors, light, barriers and cross-sections. Cross-sections follow Alkauskas, Yan and Van de Walle (Phys. Rev. B 90, 075202), on each method's anharmonic curves. All take HSE06's electron–phonon coupling with the bands within 26 meV of the edge, uncorrected for the cell's charge, and a point charge's Sommerfeld factor at HSE06's harmonic mean mass. That analysis is by our own code. There is no spin–orbit coupling, dispersion term, vibrational entropy or narrowing of the gap by vibrations.", "lab_check": {"result": "This kind missed most of the marks that were set before it was compared with measurements. Only its levels passed. The figures are HSE06's, mostly for Si, Ge and GaN, and no gate oxide or silicon nitride was checked.", "levels": "Passed in HSE06 and DD-r²SCAN, and missed in the other two. 55 of 57 were found, and missed by 0.13 eV on average (10% of the gap), and by up to 0.67. DD-r²SCAN's missed by 0.13, HISS's by 0.18 and r²SCAN's by 0.28. Differences within a host missed by 0.14 eV, which is 90% of their mean size, though those over 0.2 eV had the right sign in 93% of pairs. The only three in oxides (Ga₂O₃ and ZnO) were all about 0.4 eV too shallow (34 to 71% of their depth). HSE06's gaps of GaN and AlN are 8% too narrow, and the other hybrids' 5 to 16% too wide. Oxides' gaps may be further off.", "relaxation_energies": "Missed. 20 were too large by 0.17 eV on average (53% of the measured mean), as an offset and not a factor, and the other hybrids' were larger still. In GaN about 0.07 eV of that comes from how the measured ones are defined. Changes within a host were good to 28%, and those over 0.1 eV had the right sign in 96% of pairs. Ten phonon energies were 37% too low, largely as they leave out the ions beyond the cell.", "light": "Missed. All 16 energies were too low, by 0.45 eV on average (17%; DD-r²SCAN's missed by 12% and HISS's by 11%) and by up to 1.3 in ZnO, though changes over 0.2 eV within a host all had the right sign. Ten widths in GaN were within 11% on average, but their order was unreliable.", "cross_sections": "Missed badly. 30 of 44 got a value. The 16 that release under three times their relaxation energy were off by a median factor of 10, and by up to 10⁵. The other 14 were off by a median factor of about 6,000, and by up to 10¹⁰ or more, nearly all too low, as were all 7 at attractive centres.", "barriers": "Missed. The cross-sections' own had a value for only 11, which missed by 0.02 eV on average, or as much as their size. Of the 16 classical barriers on the curves, 8 were under 0.1 eV, and the rest were 0.12 to 2.3 eV. So a high barrier or a small cross-section here doesn't show that the real capture is slow."}, "known_error": "A random sample, of 69 levels of 25 defects, was repeated in HSE06 in a cell about twice as large, at one k-point. In gaps over 2 eV the levels moved by 0.3% of the gap on average, the relaxation energies by 1.5% of their mean and the barriers by 5% of theirs. In narrower gaps those were 1.3%, 7% and 27%, the last mostly in a few cases. Cross-sections typically moved under twofold, but at worst by over 10⁵ (in Ge). By the later, fuller set of those repeats, about one in nine distances between the minima, and one in seven Huang–Rhys factors, moved by 10% or more. Searching 26 crossings in all coordinates changed their barriers by about 20% of their mean, and lowered 5 by over 0.1 eV. In a small cell, VASP's HSE06 repeated 172 sums of the two relaxation energies to 0.3% of their mean in the wider gaps, and to 0.5% in the narrower. In one more it ended in another electronic state, and was 55% higher. A barrier that rests on an extended curve is rough. Searching 61 defects again, with three times the random moves, found a lower state at 7 of their 183 stable charges (4%).", "definitions": "Q is the mass-weighted distance along the straight line from the higher charge's minimum (x = 0) to the lower's (x = 1). A charge's relaxation energy is its energy at the other's structure above its own minimum. Its phonon energy is from the cell's curvature along Q about that minimum, and its Huang–Rhys factor counts the phonons in its relaxation. A barrier on the curves is the least classical energy at which the two states meet, with the carrier at its band's edge. Tunnelling or a crossing off the line can make a real activation energy far lower, and a repulsive centre's field adds to it. Marcus's is (released − λ)²/4λ, for the mean relaxation energy λ, where the two are within twofold. A capture is inverted if it releases more than the final charge's relaxation energy. Light's energies are vertical ones, between the level and that band's edge. They're given where they lie in the gap and both charges keep the carrier on the defect, and don't show that it glows. A width is at half height, for a Gaussian. It takes one vibration along the line for all those in the cell, and so is narrower than they would give wherever soft and stiff ones both take part. A cross-section is for direct capture by many phonons alone, into one final structure, and is the coefficient over √(3kT/m), with the density-of-states mass. It leaves out capture through excited or hydrogen-like states, other vibrations, Auger capture and light, so a real one can be far larger. The carrier is taken to be in its band, though many oxides trap holes by themselves. A host's atom between the sites, with an empty site beside it, has sometimes just swung aside by about 1 Å, with its bonds whole. A small v is a vacancy.", "notes_with_values_in_HSE06_unless_they_name_another_method": ["In this host HSE06 traps a hole with no defect, about 0.51 eV from its band's edge. So a defect binds one only by as much as its level is deeper than that.", "Some of these results are doubtful; see the notes after them."], "band_gap_eV": {"HSE06": 3.68, "DD-r²SCAN": 3.97, "HISS": 4.47, "r²SCAN": 2.52}, "level_above_valence_band_eV": {"HSE06": 1.85, "DD-r²SCAN": 1.96, "HISS": 2.43, "r²SCAN": 1.07}, "distance_between_the_minima_u½Å": {"HSE06": 4.18, "DD-r²SCAN": 4.17, "HISS": 4.13, "r²SCAN": 4.2}, "longest_move_of_an_atom_Å": {"HSE06": 0.56, "DD-r²SCAN": 0.56, "HISS": 0.57, "r²SCAN": 0.57}, "part_of_each_relaxation_energy_from_ions_beyond_the_cell_eV": 0.24, "states": [{"charge": -1, "net_spin_μB": 1, "structure_in_HSE06": "One O lies between the sites, with 1 O at 1.30 Å and 1 Ti at 2.07 Å. A 6-fold site of Ti is empty, 1.75 Å from the O. A 3-fold site of O is empty, 1.94 Å from the O. The two empty sites are 1.93 Å apart. Of the host's other atoms, these have drawn apart: Ti–O from 1.93 to 2.97 Å.", "relaxation_is_a_rough_one_from_an_extended_curve_in": "r²SCAN", "relaxation_energy_eV": {"HSE06": 1.67, "DD-r²SCAN": 1.65, "HISS": 1.94, "r²SCAN": 1.3}, "phonon_energy_meV": {"HSE06": 28, "DD-r²SCAN": 29, "HISS": 30, "r²SCAN": 27}, "Huang_Rhys_factor": {"HSE06": 53.0, "DD-r²SCAN": 52.0, "HISS": 59.0, "r²SCAN": 42.0}}, {"charge": -2, "net_spin_μB": 0, "structure_in_HSE06": "One O lies 0.74 Å from a 3-fold site of O, with 1 O at 1.41 Å and 2 Ti at 2.00 to 2.02 Å. A 6-fold site of Ti is empty, 2.09 Å from the O. A 3-fold site of O is empty, 2.38 Å from the O. The two empty sites are 1.93 Å apart. Of the host's other atoms, these have drawn apart: Ti–O from 1.93 to 3.08 Å.", "relaxation_energy_eV": {"HSE06": 1.93, "DD-r²SCAN": 1.92, "HISS": 2.05, "r²SCAN": 1.68}, "phonon_energy_meV": {"HSE06": 50, "DD-r²SCAN": 50, "HISS": 53, "r²SCAN": 47}, "Huang_Rhys_factor": {"HSE06": 36.0, "DD-r²SCAN": 36.0, "HISS": 37.0, "r²SCAN": 33.0}}], "electron_capture": {"reaction": "v_Ti(-1) + e⁻ → v_Ti(-2)", "centre": "repulsive", "energy_released_eV": {"HSE06": 1.82, "DD-r²SCAN": 2.01, "HISS": 2.03, "r²SCAN": 1.45}, "barrier_on_the_curves_eV": {"HSE06": 0.0, "DD-r²SCAN": 0.0, "HISS": 0.0, "r²SCAN": 0.02}, "Marcus's_barrier_eV": {"HSE06": 0.0, "DD-r²SCAN": 0.01, "HISS": 0.0, "r²SCAN": 0.0}, "emitted_light_eV": {"DD-r²SCAN": 0.09}, "absorbed_light_that_frees_the_carrier_eV": {"HSE06": 3.5, "DD-r²SCAN": 3.66, "HISS": 3.97}, "doubts_on_the_cross_section": "The coupling was taken at a minimum beyond the stretch over which the curves follow one orbital, so it may be another orbital's.", "direct_multiphonon_cross_section_at_300_K_cm²": {"HSE06": 9.3e-15, "DD-r²SCAN": 9.6e-15, "HISS": 9.9e-15}, "its_range_among_the_hybrids_in_decades": 0.0, "in_HSE06": {"coupling_eV_per_u½Å": 0.03, "coupling_taken_at": "v_Ti(-2)", "Sommerfeld_factor_at_300_K": 0.28, "coefficient_at_300_K_cm³_per_s": 1.2e-07, "cross_section_cm²": {"150 K": 9.1e-15, "450 K": 8.4e-15}, "its_activation_energy_near_300_K_eV": 0.0}}, "hole_capture": {"reaction": "v_Ti(-2) + h⁺ → v_Ti(-1)", "centre": "attractive", "energy_released_eV": {"HSE06": 1.85, "DD-r²SCAN": 1.96, "HISS": 2.43, "r²SCAN": 1.07}, "barrier_rests_on_an_extended_curve_in": "HSE06, DD-r²SCAN, HISS and r²SCAN", "barrier_on_the_curves_eV": {"HSE06": 0.0, "DD-r²SCAN": 0.02, "HISS": 0.08, "r²SCAN": 0.02}, "Marcus's_barrier_eV": {"HSE06": 0.0, "DD-r²SCAN": 0.0, "HISS": 0.02, "r²SCAN": 0.03}, "emitted_light_eV": {"HSE06": 0.18, "DD-r²SCAN": 0.31, "HISS": 0.49}, "absorbed_light_that_frees_the_carrier_eV": {"DD-r²SCAN": 3.88}, "doubts_on_the_cross_section": "A value over 2.9e-14 cm² passes what s-wave scattering allows at 300 K, so it only shows that the capture is very fast.", "direct_multiphonon_cross_section_at_300_K_cm²": {"HSE06": 1.2e-13, "DD-r²SCAN": 9.1e-14, "HISS": 2.5e-14}, "its_range_among_the_hybrids_in_decades": 0.7, "in_HSE06": {"coupling_eV_per_u½Å": 0.019, "coupling_taken_at": "v_Ti(-1)", "Sommerfeld_factor_at_300_K": 8.1, "coefficient_at_300_K_cm³_per_s": 1.2e-06, "cross_section_cm²": {"150 K": 2.6e-13, "450 K": 7.7e-14}, "its_activation_energy_near_300_K_eV": -0.03}}, "agreement_between_methods": {"the_level_lies": {"in the gap's upper half": "HSE06 and HISS", "in the gap's lower half": "DD-r²SCAN and r²SCAN"}, "the_lower_barrier_on_the_curves_is": {"neither, within 0.05 eV or both too high": "HSE06, DD-r²SCAN and r²SCAN", "the electron's": "HISS"}, "the_electron's_capture_is": {"not inverted": "HSE06, HISS and r²SCAN", "inverted": "DD-r²SCAN"}, "the_hole's_capture_is": {"inverted": "HSE06, DD-r²SCAN and HISS", "not inverted": "r²SCAN"}, "range_of_λ_among_the_hybrids_as_percent_of_its_mean": 11}, "atoms_in_HSE06": {"orbital_that_takes_the_carrier": "By Löwdin's projections at x = 0.4 and one k-point, which can make like atoms differ, it has 48% on O1 (mostly p), 30% on O2 (mostly p) and 7% on Ti4 (mostly d), and 1% on the half of the atoms that is furthest from the defect.", "bonds_and_near_distances_that_change_most_Å_from_-1_to_-2": ["O1–Ti4 2.850 → 1.997", "O1–O4 3.441 → 3.932", "Ti4–O2 2.252 → 1.965", "O1–O7 2.540 → 2.745", "O10–Ti4 1.776 → 1.977", "O6–O2 3.049 → 3.246", "O1–O2 1.296 → 1.408", "O11–Ti5 1.865 → 1.973", "O9–Ti4 1.920 → 2.018"], "columns": "atom | place at x = 0, in Å from the defect's middle | move to x = 1, in Å | moments at x = 0 and 1, in μB | Bader charges likewise", "nearest_atoms": ["O1 | 0.92 0.01 0.50 | 0.52 0.18 -0.08 | 0.56 0.00 | -0.25 -0.57", "O2 | 1.34 1.22 0.30 | 0.12 0.38 0.11 | 0.38 0.00 | -0.40 -0.55", "O3 | -0.46 -2.20 -1.47 | 0.00 0.07 0.06 | 0.00 0.00 | -1.18 -1.17", "O4 | -2.42 0.85 0.45 | -0.02 0.00 -0.02 | 0.00 0.00 | -1.07 -1.07", "O5 | -0.51 2.95 -0.49 | -0.08 0.02 -0.02 | 0.01 0.00 | -1.05 -1.04", "Ti1 | 1.25 0.88 2.35 | 0.06 0.04 -0.05 | -0.02 0.00 | 2.37 2.39", "O6 | -0.46 0.92 -2.15 | 0.03 0.02 0.00 | 0.00 0.00 | -1.11 -1.11", "Ti2 | -0.47 -0.75 -2.62 | 0.01 0.02 0.01 | 0.00 0.00 | 2.38 2.38", "Ti3 | -0.46 -3.07 0.06 | 0.01 0.00 0.01 | 0.00 0.00 | 2.38 2.38", "O7 | -0.48 1.00 2.38 | 0.03 -0.09 -0.11 | 0.01 0.00 | -1.08 -1.10", "Ti4 | 3.55 0.96 -0.07 | -0.29 -0.05 0.08 | 0.02 0.00 | 2.40 2.39", "O8 | 3.36 0.90 1.81 | 0.00 0.03 0.14 | 0.01 0.00 | -1.22 -1.22", "O9 | 3.35 2.83 -0.47 | 0.11 0.03 -0.01 | 0.00 0.00 | -1.23 -1.21", "O10 | 5.28 0.95 0.31 | -0.08 -0.02 0.06 | 0.01 0.00 | -1.19 -1.22", "Ti5 | 7.20 0.95 -0.07 | -0.15 -0.01 0.04 | 0.00 0.00 | 2.44 2.44", "O11 | 9.01 0.89 0.37 | -0.03 0.00 0.00 | 0.00 0.00 | -1.22 -1.23"]}, "curves_in_HSE06": {"columns": "x | Q in u½Å | the cell's energy in eV above its own minimum, of v_Ti(-1) | of v_Ti(-2). Brackets mark a point that the curve leaves out, as one charge's electrons are changing their state there or before it, and a dash one that wasn't obtained.", "points": ["-1.14 | -4.76 | 2.624 | (5.510)", "-0.86 | -3.59 | 1.419 | (4.191)", "-0.58 | -2.41 | 0.616 | 3.163", "-0.30 | -1.23 | 0.154 | 2.347", "0.00 | 0.00 | 0.000 | 1.684", "0.20 | 0.84 | 0.065 | 1.292", "0.40 | 1.67 | 0.252 | 0.899", "0.60 | 2.51 | 0.546 | 0.500", "0.80 | 3.34 | 0.938 | 0.157", "1.00 | 4.18 | (1.427) | 0.000", "1.20 | 5.02 | (2.022) | 0.256", "1.30 | 5.42 | – | 0.635", "1.42 | 5.91 | – | 1.453", "1.52 | 6.36 | – | 2.666"]}, "host_crystal": {"primitive_cell_Å": ["-3.7775 0.0000 0.0000", "0.0000 -3.7775 0.0000", "1.8888 1.8888 4.7904"], "supercell_matrix": [[2, -1, 2], [1, -2, -2], [4, 1, 1]], "nearest_image_Å": 12.8, "means_over_directions_in_r²SCAN": {"optical_permittivity": 6.02, "static_permittivity": 47.8, "mean_longitudinal_optical_phonon_meV": 100}, "masses_of_one_band_and_valley_in_HSE06": {"electron": {"density_of_states": 0.86, "harmonic_mean": 0.61}, "hole": {"density_of_states": 1.5, "harmonic_mean": 1.4}}}, "notes_on_the_results": {"notes_with_values_in_HSE06_unless_they_name_another_method": ["This v_Ti(-1) lies 0.18 eV above the lowest that was found at that charge, and so is metastable. The level between the two charges' lowest states is at 2.03 eV from the valence band's edge.", "v_Ti(-1) is never the lowest charge (a negative U), by at least 0.21 eV: 0 and -4 are equal at 1.88 eV from the valence band's edge.", "v_Ti(-2) is never the lowest charge (a negative U), by at least 0.37 eV: 0 and -4 are equal at 1.88 eV from the valence band's edge.", "In HSE06 and DD-r²SCAN the carrier changes its orbital on the defect between the minima. The curves keep to one orbital, so barriers beyond that change are less sure.", "In r²SCAN an atom ended over 0.25 Å from its start, so the values are for another structure than HSE06's."]}, "run_times": ["HSE06 relaxation and search for lower electronic states in our DFT code, 4 runs (161 atoms): 26 to 36 s each on one H100.", "HSE06 in our DFT code: both charges' relaxations, the points of both curves, and the searches for lower electronic states (161 atoms): 213 s on one H100.", "HSE06 relaxation of the perfect supercell, and band edges in the primitive cell, in our DFT code (162 atoms): 15 s on one H100.", "HSE06 electron–phonon couplings with the band edges in our DFT code (161 atoms): 175 s on one H100.", "DD-r²SCAN in our DFT code: both charges' relaxations, the points of both curves, and the searches for lower electronic states (161 atoms): 283 s on one H100.", "DD-r²SCAN relaxation of the perfect supercell, and band edges in the primitive cell, in our DFT code (162 atoms): 18 s on one H100.", "HISS in our DFT code: both charges' relaxations, the points of both curves, and the searches for lower electronic states (161 atoms): 261 s on one H100.", "HISS relaxation of the perfect supercell, and band edges in the primitive cell, in our DFT code (162 atoms): 43 s on one H100.", "r²SCAN in our DFT code: both charges' relaxations, the points of both curves, and the searches for lower electronic states (161 atoms): 1,202 s on 32 vCPUs (AMD EPYC 9755).", "r²SCAN relaxation of the perfect supercell, and band edges in the primitive cell, in our DFT code (162 atoms): 27 s on 32 vCPUs (AMD EPYC 9755)."]}